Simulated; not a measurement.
{"formula": "Nb2PtSi2", "space_group": "C2/m", "property": "relaxed structure and formation energy", "method": {"name": "r²SCAN", "program": "dft", "known_error": "On alloys and other crystals with few anions or none in our tests, it missed measured formation enthalpies by 0.05 eV per atom and volumes by 1.5% on average. Its competing phases and elements may have used any of our builds. Put on one zero, their energies agreed within 0.13 meV per atom in nine of ten, but about one magnetic run in fifty ended in another state."}, "notes": ["A learned potential took the relaxation's first steps, and DFT finished it. No distortion of lower symmetry was looked for, except any that an order of spins or orbitals brings, so the crystal may be unstable against one.", "The values with spin–orbit coupling rest on a further run, with no atom moved. All the others leave it out.", "The hull is built from a list of measured and predicted phases of these elements, in the same method. Most of those were relaxed by a learned potential and then loosely by DFT, which in a few left the potential's cell as it was.", "In our tests the cohesive energies of 22 transition metals missed by 0.4 eV per atom on average, and a compound carries its elements' errors in proportion.", "The states at the Fermi level are averaged over about 0.1 eV.", "A label such as Nb1 counts that element's sites, in the structure's order.", "The formation energy is relative to bcc Nb, fcc Pt and diamond Si.", "Our list of phases has no other structure of this formula, so none was compared."], "values": {"formation_energy_eV_per_atom": -0.735, "energy_above_hull_meV_per_atom": 42, "cohesive_energy_eV_per_atom": 6.31, "band_gap_eV": 0.0, "states_at_fermi_level_per_eV_per_atom": 0.19, "unenhanced_sommerfeld_coefficient_mJ_per_K2_per_mol_of_atoms": 0.46, "density_g_per_cm3": 9.36, "volume_Å3_per_atom": 15.51, "magnetic_order": "none", "formation_energy_with_spin_orbit_eV_per_atom": -0.728, "band_gap_with_spin_orbit_eV": 0.0, "states_at_fermi_level_with_spin_orbit_per_eV_per_atom": 0.19, "dimensions_of_bonding": 3, "is_polar": false, "nearest_neighbours_Å": {"Si–Si": 2.35, "Pt–Si": 2.36, "Nb–Si": 2.62}, "neighbours": {"Nb1": "6 Si (2 at 2.67, 2 at 2.68 and 2 at 2.79 Å), 4 Pt (1 at 2.87, 2 at 2.92 and 1 at 3.27 Å) and 4 Nb (2 at 3.14, 1 at 3.21 and 1 at 3.38 Å)", "Nb2": "6 Si at 2.62 to 3.03 Å, 2 Pt at 2.94 Å and 6 Nb at 3.14 to 3.49 Å", "Pt": "4 Si (1 at 2.36, 2 at 2.37 and 1 at 2.44 Å), 6 Nb at 2.87 to 3.27 Å and 2 Pt at 3.16 Å", "Si1": "1 Si at 2.35 Å, 3 Pt (2 at 2.37 and 1 at 2.44 Å) and 5 Nb (2 at 2.67, 1 at 2.78 and 2 at 2.79 Å)", "Si2": "1 Pt at 2.36 Å, 1 Si at 2.41 Å and 7 Nb at 2.62 to 3.03 Å"}, "lowest_mixture_of_other_formulas": [{"formula": "NbPtSi", "space_group": "Pnma", "share_of_atoms": 0.6, "formation_energy_eV_per_atom": -0.862, "structure_is_from": "the Materials Project"}, {"formula": "Nb5Si3", "space_group": "I4/mcm", "share_of_atoms": 0.229, "formation_energy_eV_per_atom": -0.738, "structure_is_from": "the Materials Project"}, {"formula": "NbSi2", "space_group": "P6_422", "share_of_atoms": 0.171, "formation_energy_eV_per_atom": -0.535, "structure_is_from": "the Materials Project"}], "energy_above_that_mixture_meV_per_atom": 42}, "structure": {"cell": {"a": 10.166, "b": 3.746, "c": 9.326, "beta": 119.17}, "sites": [["Nb", "4i", 0.0288, 0, 0.1851], ["Nb", "4i", 0.1967, 0, 0.599], ["Pt", "4i", 0.2956, 0, 0.1536], ["Si", "4i", 0.3679, 0, 0.9392], ["Si", "4i", 0.4663, 0, 0.607]], "relaxed_in": "r²SCAN", "before_relaxation": {"source": "a calculated one from the Alexandria database", "space_group": "C2/m", "cell": {"a": 10.188, "b": 3.789, "c": 9.338, "beta": 119.08}, "sites": [["Nb", "4i", 0.0278, 0, 0.1851], ["Nb", "4i", 0.1958, 0, 0.5987], ["Pt", "4i", 0.2954, 0, 0.1535], ["Si", "4i", 0.3673, 0, 0.9376], ["Si", "4i", 0.4648, 0, 0.6066]]}}, "notes_on_the_results": {"notes": ["No lower state came from starting with parallel spins.", "It has no gap, as the valence and conduction bands overlap, by at least 0.40 eV.", "With spin–orbit coupling it has no gap, as the valence and conduction bands overlap by at least 0.39 eV. Without it there is none, as they overlap by at least 0.40 eV. The two overlaps come from different k-points, so a change in them needn't all be the coupling's."]}, "run_times": {"relaxation_and_ground_state": ["The learned potential PET-MAD, first guess at the structure, which DFT may not use (10 atoms): 15 s on 4 vCPUs (AMD EPYC).", "r²SCAN single point, 2 runs (10 atoms): 13 s (225 k-points, light settings) and 16 s (64 k-points, spin-polarised) on 4 vCPUs (Intel Xeon).", "r²SCAN single point, 3 runs (10 atoms): from 6 s (675 k-points) to 12 s (225 k-points, spin-polarised, light settings) on 16 vCPUs, summing to 27 s.", "r²SCAN relaxation (10 atoms, 288 k-points, 8 steps): 9 s on 16 vCPUs (AMD EPYC).", "r²SCAN single point with band energies, 3 runs (10 atoms, 300 k-points): from 14 s (bands at 59 k-points) to 22 s (bands at 432 k-points) on 16 vCPUs, summing to 53 s.", "r²SCAN single point with band energies (10 atoms, 300 k-points, bands at 15 k-points): 26 s on 4 vCPUs (Intel Xeon).", "r²SCAN single point with density of states (10 atoms, 144 k-points, 1,152-point k-mesh for the density of states): 19 s on 16 vCPUs (Intel Xeon).", "r²SCAN+SOC single point with density of states (10 atoms, 144 k-points, 1,152-point k-mesh for the density of states): 48 s on 16 vCPUs (Intel Xeon).", "r²SCAN+SOC single point with band energies (10 atoms, 144 k-points, bands at 13 k-points): 20 s on 16 vCPUs (Intel Xeon).", "Together these used 52 vCPU-minutes."]}}